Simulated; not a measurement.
{"formula": "KRuO4", "space_group": "I4_1/a", "property": "altermagnetism and spin splitting", "method": {"name": "r²SCAN", "program": "dft", "known_error": "Its classing of a given order agreed with a second analysis for all 137 antiferromagnets in our tests, so it is as sure as the calculated order and structure."}, "notes": ["These values belong to the calculated collinear order, which may well not be the real one, and another order would have others.", "In the calculated order, spins are opposed in all of the Ru–Ru pairs at 4.23 Å and in none at 5.65 Å. The real crystal's pattern can be another.", "The remaining notes are on the crystal's structure and ground state.", "r²SCAN can choose the wrong magnetic order, or give one to a crystal that really has none."], "caution": "The crystal's structure or ground state is in some doubt; see the notes after the results.", "values": {"is_altermagnet": false, "largest_spin_moment_within_a_sphere_μB": 0.37}, "measured": ["Measured: ordered moment 0.57 μB (for Ru, estimated from a single weak magnetic reflection, at 3.5 K, by neutron diffraction, on a powder)."], "structure": {"origin_choice": 2, "cell": {"a": 5.652, "c": 12.607}, "sites": [["K", "4a", 0, 0.25, 0.125], ["Ru", "4b", 0, 0.25, 0.625], ["O", "16f", 0.1227, 0.0248, 0.6991]], "relaxed_in": "r²SCAN", "starting_structure": "a measured one from the Crystallography Open Database"}, "ground_state": {"method": "r²SCAN", "program": "dft", "energy_above_hull_meV_per_atom": 0, "magnetic_order": "antiferromagnetic"}, "notes_on_the_results": {"notes": ["It isn't an altermagnet, since an inversion takes one spin's atoms to the other's, which makes the two spins' bands the same at every k-point. None of the orders that were searched is one.", "The remaining notes are on the crystal's structure and ground state.", "Without a U, the gap in r²SCAN of a compound with moments on an open d shell can be several times too narrow.", "The ground state leaves out spin–orbit coupling, which is strong on Ru, and can change or remove the moments, and with them the order and any gap."]}}